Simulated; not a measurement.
{"formula": "Ba2RhIn", "space_group": "Cm", "property": "magnetic ground state among collinear orders", "method": {"name": "r²SCAN+rVV10", "program": "dft", "known_error": "On metals with no moment on V to Ni or in an f shell in our tests, it told rightly whether a magnet has a net moment or is an antiferromagnet in 4 of 7, gave moments to 7 of 18 that have no magnetic order, and made weak magnets' moments several times too large. Its competing phases and elements may have used one too. Put on one zero, their energies agreed within 0.13 meV per atom in nine of ten, but about one magnetic run in fifty ended in another state."}, "notes": ["The moments are spins alone, and a site's is that within a sphere whose radius is about 0.4 of its atom's shortest bond.", "A label such as Ba1 counts that element's sites, in the structure's order.", "The polarisation is averaged over about 0.1 eV."], "caution": "Some of these results are doubtful; see the notes after them.", "values": {"magnetic_order": "ferromagnetic", "kind_of_order_is_decided_in_this_method": false, "net_moment_μB_per_formula_unit": 0.45, "magnetisation_T": 0.034, "site_moments_μB": {"Ba1": 0.03}, "spin_polarisation_at_fermi_level_percent": 11, "list_of_orders": [{"order": "parallel spins", "energy_meV_per_magnetic_atom": 0}, {"order": "no moments", "energy_meV_per_magnetic_atom": 8.2}]}, "structure": {"cell": {"a": 8.81, "b": 4.237, "c": 8.788, "beta": 107.06}, "sites": [["Ba", "2a", 0, 0, 0], ["Ba", "2a", 0.1517, 0, 0.518], ["Rh", "2a", 0.4677, 0, 0.2589], ["In", "2a", 0.7741, 0, 0.2589]], "relaxed_in": "r²SCAN+rVV10", "starting_structure": "a calculated one from the Alexandria database"}, "ground_state": {"method": "r²SCAN+rVV10", "program": "dft", "energy_above_hull_meV_per_atom": 47}, "notes_on_the_results": {"notes": ["By their coarse meshes of k-points, the list's energies can be several meV off.", "The magnetic order is undecided, since no order with opposed spins was tried. The values are for parallel spins. DFT often gives a metal weak moments that the real one lacks, so this one's may not be real.", "This is the lowest state found from two collinear starts. The list's distances and energies, per Rh, are from rougher runs with fewer k-points, on the structure relaxed from parallel spins. With the two compared states relaxed and with the full k-points, the best other state lies 4.2 meV per Rh higher. Most of the moment lies outside the spheres of the atoms that count as magnetic, so these energies aren't couplings between those atoms' spins."]}}